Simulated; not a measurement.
{"formula": "Hf6CN", "space_group": "P-31c", "property": "orbital make-up of the electronic states", "method": {"name": "r²SCAN, with Löwdin's projections of the states", "program": "our DFT code", "known_error": "In our tests on 61 crystals, our DFT code and VASP agreed within 0.05 eV on a centre and 1 point on a share nine times in ten, but another choice of orbitals often changes a share by 10 to 60% of itself, and typically moves a centre by 0.1 eV, or by 0.3 for an early metal's d and 0.7 for a metal's p."}, "notes": ["Our DFT code projects the states on free atoms' orbitals, made orthogonal by Löwdin's method, and our own script averages over energy, so counts and shares are approximate.", "A shell's centre is the mean energy of the middle 80% of its filled states, over all its element's atoms, and its marks are the means around their 10% and 90% points. Its count includes its share of the bonds, so a formally empty shell has one too.", "What a shell has below the lowest energy that is counted, as in the 2s bands of N, O and F, is left out, so its count can be short.", "Energies are from the Fermi level, and states are counted down to −12 eV. A shell may have gaps between its marks, so its centre is a mean and needn't be a level. Weight in a distant band can pull a mark far out, and the centre too.", "Densities of states are of both spins, and are converged to about 5%, except beside narrow peaks and in dips. Those at the Fermi level are averaged over about 0.1 eV, so beside a steep edge they take in its tail.", "The rest of the states lies in shells that aren't named, such as most elements' outer s, or in no orbital, as between the atoms. Most metals' empty p shells aren't projected on, so their neighbours' counts and shares take in part of that weight.", "These states are calculated without spin–orbit coupling, which would split Hf 5d."], "values": {"filled_shells": {"Hf 5d": {"electrons_per_atom": 2.9, "centre_eV": -1.77, "lower_mark_eV": -5.3, "upper_mark_eV": -0.3}, "C 2p": {"electrons_per_atom": 3.4, "centre_eV": -3.26, "lower_mark_eV": -5.1, "upper_mark_eV": -1.3}, "N 2p": {"electrons_per_atom": 4.1, "centre_eV": -4.95, "lower_mark_eV": -5.8, "upper_mark_eV": -2.6}}, "states_at_the_fermi_level_per_eV_per_atom": 0.68, "mean_states_per_eV_per_atom_in_ranges_from_the_fermi_level": {"−1.5 to 0 eV": 0.91, "−0.3 to 0 eV": 0.98, "0 to 0.3 eV": 0.37, "0 to 1.5 eV": 0.53}, "shares_at_the_fermi_level_percent": {"Hf 5d": 85, "C 2p": 4, "N 2p": 2, "the rest": 9}, "states_at_the_fermi_level_per_eV_per_atom_of_its_element": {"Hf 5d": 0.77, "C 2p": 0.2, "N 2p": 0.11}}, "structure": {"cell": {"a": 5.606, "c": 10.436}, "sites": [["Hf", "12i", 0.0119, 0.3327, 0.124], ["C", "2c", "1/3", "2/3", 0.25], ["N", "2b", 0, 0, 0]], "relaxed_in": "r²SCAN", "starting_structure": "a calculated one from the Alexandria database"}, "ground_state": {"method": "r²SCAN", "program": "our DFT code", "energy_above_hull_meV_per_atom": 61, "magnetic_order": "none"}, "notes_on_the_results": {"notes": ["Within 1.5 eV of the Fermi level the density of states, per eV and atom and averaged over about 0.1 eV, is highest (1.18) at −1.00 eV. It stays above half of that from −1.93 to +0.03 eV, which reaches beyond those 1.5 eV. Within 1.5 eV of the Fermi level it is lowest (0.27) at +0.25 eV."]}, "run_times": {"this_property": ["Our DFT code, r²SCAN single point with density of states (16 atoms, 256 k-points, 1,372-point k-mesh for the density of states): 58 s on 16 vCPUs (AMD EPYC)."]}}